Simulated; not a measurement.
{"property": "XPS core-level shifts at a defect", "host": "α-Al₂O₃", "formula": "Al2O3", "space_group": "R-3c", "defect": "C on a site of O next to Cl on a site of O", "symbol": "C_O–Cl_O(+1)", "charge": 1, "series": ["Core-level shifts of C in α-Al₂O₃", "Core-level shifts of Cl in α-Al₂O₃", "Core-level shifts of the host's atoms around a guest on a site of O next to Cl on a site of O in α-Al₂O₃"], "method": "Every value is calculated by DFT, and not measured, in the plane-wave PAW program VASP 6.6.1. The cell has 190 sites, on a lattice from r²SCAN in our DFT code, with one mean-value k-point, a cutoff of 410 eV and the PAW files Al_GW, C, Cl_GW and O. The start is the lowest state of this charge in an earlier search of many sites, shapes and spins, in r²SCAN and HSE06. Its relaxation is in the meta-GGA r²SCAN, as a closed shell. That state's bonds, charges and core levels are used to choose at most three atoms, within 5.5 Å of the defect. On that structure, r²SCAN, the screened hybrid HSE06 and the GGA PBEsol give each one's binding energy as the difference of two total energies (ΔSCF), without and with a whole core hole. Its electron leaves the cell, the valence electrons relax, and the atoms and the other core electrons are held. The hole has no spin, and there is no spin–orbit coupling. Such an energy holds a constant of the PAW file, so only its shift is given, from a reference in the same supercell. Our own code aligns each cell with the perfect one by its far atoms' core levels, and takes out the potential of a charged defect's images, as Kumagai and Oba's point charges (Phys. Rev. B 89, 195205) in the crystal's calculated static permittivity. Bader charges are from critic2, with the smooth valence density summed in the whole density's basins, so they can differ from all-electron ones. The warm-ups start from neutral atoms' density, which in a charged cell draws a harmless warning from VASP's mixer (BRMIX).", "definitions": "A positive shift is to a higher binding energy. It's that between two peaks of one sample, with one Fermi level, in the limit of few defects. A defect that moves the Fermi level also moves all the peaks together, which isn't counted. A charged defect's own potential is counted, with no screening by free carriers or by a nearby defect of the other sign. The initial-state part is from the Kohn–Sham core level in the ground state, and the screening part is the rest, which is negative where the electrons screen the hole better than at the reference. The final state is the one that an SCF with a closed shell reached, and there are no satellites, widths or intensities. Few atoms lie beside a dilute defect, so a shift doesn't show that its peak could be seen. A small v is a vacancy.", "lab_check": "This method missed its lab check, whose mark was a mean miss of 25%. On 36 shifts of a host's atom with one or two known bonds changed, r²SCAN's mean miss was 0.63 eV, or 56% of the measured shifts' mean size (59% in HSE06 and 52% in PBEsol). Of the 34 that were measured at 0.3 eV or more, it gave 33 the right sign and 1 almost no shift, but it gave the smaller shift of Si–H in silicon the wrong sign. All are lines of O, C, Si, Ge or As, so no metal's line was checked, and none was measured at a lone defect in a bulk crystal. They are of the same bond at a surface, at an interface or in a film, where its strain, screening and charge differ. Our shift was too large in 13 of the 14 where our defect was charged (mostly O–H), and too small in 15 of the 22 where it was neutral. On 6 shifts between two forms of a guest, mostly in heavily doped or implanted samples, r²SCAN's mean miss was 2.55 eV (89%), with every sign right. Most of that miss is from two shifts in SiO₂ between forms of opposite charge, which it made about 2.5 times too large.", "known_error": "In our tests in r²SCAN, a cell about twice as large moved 35 shifts at 16 charged defects by a mean 0.02 eV (1.5% of their mean size) and at most 0.08, and 12 shifts at 6 neutral ones by a mean 0.04 eV (6%) and at most 0.15, at a deep defect in silicon. A cutoff of 600 eV with harder PAW files for the light elements moved 20 shifts by a mean 0.01 eV (0.7%). Like atoms' core levels in the perfect cells differ by up to 0.04 eV, and mostly by under 0.01, so a shift of under 0.1 eV means little. Searching 61 defects again, with three times the random moves, found a lower state at 7 of their 183 stable charges (4%).", "notes": ["In our tests on a few gas molecules, the frozen core of this PAW file for Al put two Al 2p shifts a mean 0.15 eV (12%) off all-electron ΔSCF's in PySCF."], "lines": [{"line": "C 1s", "atom": "C1", "which": "the defect's own C", "neighbours_in_r²SCAN": "4 Al at 1.97 to 2.08 Å and 1 Cl at 1.99 Å", "Bader_charge_in_r²SCAN_e": -1.71, "against": "the line of C_Al(+1) in the same crystal", "note": "With the hole in the reference the lowest empty level lies only 0.16 eV in r²SCAN and 0.14 eV in PBEsol above the highest filled one, at this k-point. So some charge may have fallen towards that hole, or another final state may lie close by, and this shift is less sure.", "shift_eV": {"r²SCAN": -8.17, "HSE06": -8.27, "PBEsol": -7.56}, "agreement_between_methods": "The three methods agree on the sign. They span 0.71 eV, or 9% of their mean size.", "parts_in_r²SCAN_eV": {"initial_state": -7.63, "screening": -0.54}, "alignment_and_images_included_in_r²SCAN_eV": 0.12, "reference_sites_in_r²SCAN": [{"neighbours": "3 O at 1.30 Å", "Bader_charge_e": 2.31}]}, {"line": "Cl 2p", "atom": "Cl2", "which": "the defect's own Cl", "neighbours_in_r²SCAN": "1 C at 1.99 Å, 3 Al at 2.16 to 2.27 Å and 1 O at 2.58 Å", "Bader_charge_in_r²SCAN_e": -0.73, "against": "the line of Cl_O(+1) in the same crystal", "shift_eV": {"r²SCAN": 0.48, "HSE06": 0.52, "PBEsol": 0.5}, "agreement_between_methods": "The three methods agree on the sign. They span 0.04 eV, or 8% of their mean size.", "parts_in_r²SCAN_eV": {"initial_state": 1.0, "screening": -0.52}, "alignment_and_images_included_in_r²SCAN_eV": 0.0, "reference_sites_in_r²SCAN": [{"neighbours": "4 Al at 2.13 to 2.26 Å and 8 O at 2.66 to 2.76 Å", "Bader_charge_e": -0.91}]}, {"line": "Al 2p", "atom": "Al5", "which": "the Al whose bonds the defect changes most, or one of several such, which is on or near a site of its own, 2.0 Å from the nearest part of the defect", "neighbours_in_r²SCAN": "3 O at 1.74 to 1.80 Å, 1 C at 2.03 Å and 1 Cl at 2.16 Å", "Bader_charge_in_r²SCAN_e": 2.46, "against": "the line of Al in the perfect crystal", "shift_eV": {"r²SCAN": 0.0, "HSE06": 0.04, "PBEsol": 0.01}, "agreement_between_methods": "The three methods agree that it's within 0.1 eV of zero. They span 0.04 eV.", "parts_in_r²SCAN_eV": {"initial_state": 0.22, "screening": -0.22}, "alignment_and_images_included_in_r²SCAN_eV": 0.41, "reference_sites_in_r²SCAN": [{"neighbours": "6 O at 1.86 to 1.97 Å", "Bader_charge_e": 2.51}]}], "structure_in_r²SCAN": {"shape": "One C lies on a 4-fold site of O, with 4 Al at 1.97 to 2.08 Å and 1 Cl at 1.99 Å. One Cl lies 0.61 Å from a 4-fold site of O, with 1 C at 1.99 Å, 4 Al at 2.16 to 2.71 Å and 4 O at 2.58 to 2.77 Å. Those two atoms are 1.99 Å apart.", "largest_force_eV_per_Å": 0.02, "triplet_above_the_closed_shell_at_this_structure_and_k_point_eV": 2.11, "nearest_and_most_shifted_atoms": {"columns": "atom, x, y and z (Å from the defect's middle), Bader charge (e), and initial-state shift (eV; Al 2p, C 1s, Cl 2p and O 1s) from its own site in the perfect crystal, or for one of the defect's own atoms from its reference", "rows": ["C1 0.390 -0.460 0.794 -1.71 -7.63", "Cl2 -0.390 0.460 -0.794 -0.73 +1.00", "Al3 1.142 -2.107 0.029 +2.47 -0.13", "Al4 -1.295 -0.630 1.822 +2.48 -0.13", "Al5 1.712 0.604 -0.328 +2.46 +0.22", "Al6 1.054 0.863 2.262 +2.49 +0.00", "Al7 -1.336 -0.892 -2.238 +2.49 +0.56", "Al8 -1.250 2.264 0.278 +2.50 +0.56", "O9 -2.209 0.812 0.998 -1.67 +0.35", "O10 0.396 2.165 1.048 -1.65 -0.24", "O11 -0.325 -2.135 -1.343 -1.67 +0.27", "O12 2.007 -0.814 -1.337 -1.68 +0.35", "Al13 -1.314 2.218 -2.631 +2.49 +0.75", "O14 2.814 0.852 0.994 -1.68 +0.47", "O15 2.022 -0.585 3.033 -1.66 +0.36", "O16 -0.547 0.678 3.165 -1.68 +0.10", "O17 -2.634 2.110 -1.226 -1.67 +0.66", "O18 -0.513 3.333 -1.200 -1.67 +0.66", "O19 -1.937 0.618 -3.348 -1.67 +0.71", "O20 2.128 2.116 -1.202 -1.67 +0.59", "O21 0.388 2.171 -3.314 -1.67 +0.63", "O22 -2.039 -1.951 -3.479 -1.67 +0.62"]}, "references": {"C_Al(+1)": "One C lies 0.86 Å from a 6-fold site of Al, with 3 O at 1.30 Å.", "Cl_O(+1)": "One Cl lies on a 4-fold site of O, with 4 Al at 2.13 to 2.26 Å and 8 O at 2.66 to 2.76 Å."}, "primitive_cell_Å": ["-4.7596 0.0000 0.0000", "2.3798 -4.1219 0.0000", "-2.3798 1.3740 4.3321"], "supercell_matrix": [[-2, -3, -1], [0, 2, -1], [3, 0, -1]], "nearest_image_Å": 12.7}, "run_times": ["r²SCAN relaxation in VASP, with core levels and a triplet's single point, 3 runs (190 atoms): 651 to 736 s each on 16 vCPUs (AMD EPYC).", "r²SCAN relaxation of the perfect cell in VASP, with core levels and Bader charges (190 atoms): 284 s on 16 vCPUs (AMD EPYC).", "r²SCAN single point in VASP, and its Bader charges in critic2, 4 runs (190 atoms): 224 to 344 s each on 16 vCPUs (AMD EPYC, Intel Xeon).", "r²SCAN single points without a core hole and with each, in VASP, from a semilocal warm-up, 5 runs (190 atoms): 305 to 701 s each on 16 vCPUs (AMD EPYC).", "HSE06 single point without a core hole, in VASP, from a semilocal warm-up, 4 runs (190 atoms): 737 to 1,289 s each on 16 vCPUs (AMD EPYC, Intel Xeon).", "HSE06 single point with a core hole, in VASP, from a semilocal warm-up, 7 runs (190 atoms): 929 to 1,529 s each on 16 vCPUs (AMD EPYC, Intel Xeon).", "PBEsol single points without a core hole and with each, in VASP, from a semilocal warm-up, 5 runs (190 atoms): 150 to 348 s each on 16 vCPUs (AMD EPYC).", "PBEsol single point without a core hole, in VASP, from a semilocal warm-up (190 atoms): 63 s on 16 vCPUs (Intel Xeon)."]}